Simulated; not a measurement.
{"formula": "Al2IrO6", "space_group": "P4_2/mnm", "property": "dielectric response", "method": {"name": "PBEsol+U (U = 2.5 eV on Ir) perturbation theory, at 0 K", "program": "dft", "known_error": "In our tests of PBEsol on magnetic insulators, nearly all with a U, the electronic permittivity was typically 17% above the measured one (17 crystals, whose mean errors ran from 5 to 40%), and the static one typically 15% off, mostly too high, and at worst by about 43% (19, many measured at room temperature), but no tested crystal had a moment on a 4d or 5d metal."}, "notes": ["HSE06, or a U, can also open a gap in a crystal that is really a metal, and an insulator's response then doesn't apply to it.", "The remaining notes are on the crystal's structure and ground state.", "Without a U, r²SCAN can turn an insulating oxide or halide with moments into a metal.", "The magnetic orders were compared without spin–orbit coupling, which is strong on Ir, and can change which is lowest.", "r²SCAN can give a metal moments that are too large, or that the real one lacks, and can choose the wrong order."], "caution": "Some of these results are doubtful; see the notes after them.", "values": {"static_permittivity": null, "electronic_permittivity": null, "ionic_permittivity": null, "refractive_index": null, "principal_refractive_indices": null, "birefringence": null, "reflectance_below_the_gap": null, "electronic_polarisability_Å3_per_formula_unit": null, "static_permittivity_tensor": null, "electronic_permittivity_tensor": null, "born_charges_e": null, "infrared_active_frequencies_cm-1": null, "permittivity_that_each_adds": null, "other_optical_frequencies_cm-1": null, "highest_polar_longitudinal_frequency_cm-1": null}, "structure": {"cell": {"a": 4.398, "c": 8.813}, "sites": [["Al", "4e", 0, 0, 0.332], ["Ir", "2a", 0, 0, 0], ["O", "4f", 0.3031, 0.3031, 0], ["O", "8j", 0.301, 0.301, 0.3299]], "relaxed_in": "r²SCAN", "starting_structure": "a calculated one from the Alexandria database"}, "ground_state": {"method": "r²SCAN", "program": "dft", "energy_above_hull_meV_per_atom": 42, "magnetic_order": "antiferromagnetic"}, "notes_on_the_results": {"notes": ["No permittivity is given. In r²SCAN the gap is under 0.3 eV, so the crystal was relaxed again in PBEsol+U, with a U of 2.5 eV on Ir. These results are for that crystal, and the structure that is given is the one from which it began. The new cell is 0.3% larger. In PBEsol+U the crystal has no gap, so it screens a steady field completely.", "The crystal has no gap in r²SCAN, and a separate run found one of 0.99 eV in HSE06. That gap is without spin–orbit coupling, which could narrow or close it."]}, "run_times": {"this_property": ["PBEsol+U single point, 6 runs (36 atoms, 36 k-points, spin-polarised): 13 to 25 s each on 4 vCPUs (AMD EPYC), summing to 1.8 min.", "PBEsol+U single point (36 atoms, 280 k-points, spin-polarised): 17 s on 16 vCPUs (AMD EPYC).", "PBEsol+U search for the lowest filling of the orbitals (36 atoms, 8 k-points, spin-polarised, light settings): 40 s on 4 vCPUs (AMD EPYC).", "PBEsol+U relaxation (36 atoms, 120 k-points, spin-polarised, 6 steps): 21 s on 16 vCPUs (AMD EPYC).", "PBEsol+U single point with band energies, 3 runs (36 atoms, 280 k-points, spin-polarised): from 21 s (bands at 18 k-points) to 66 s (bands at 143 k-points) on 16 vCPUs, summing to 2.0 min.", "Together these used 53 vCPU-minutes."]}}